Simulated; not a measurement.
{"step": "Al(acac)Cl* → Al(acac)* + Cl*", "abbreviations": {"acac": "acetylacetonate, C5H7O2"}, "face": "θ-CuAl₂(001)", "about": "Part of a network of reactions for the thermal atomic layer deposition of CuAl2 on itself. The slab was cut from the crystal at rev-vdW-DF2's lattice (a = 6.044, c = 4.870 Å), and is 7.1 Å thick, with its lowest 55% of atoms held and Al outermost. In rev-vdW-DF2 it had the lowest surface energy of 29 endings of 9 low-index faces that aren't polar, each in its smallest cell, at chemical potentials midway between those of the film's equilibria with its two neighbouring solids. In rev-vdW-DF2's tests of this slab with Cl, CO and an adatom, a finer k-mesh than the energies' moved an energy of adsorption by up to 0.07 eV (5.8%), a wider cell (where the site was the same) by 0.02 eV (1.8%), and more held layers by 0.10 eV (8.0%), where the percentages are of those energies' mean size. The film is taken to be this form of the crystal, though it may grow in another, or be amorphous.", "method": "Plane-wave PAW DFT in our DFT code. rev-vdW-DF2 made the structures and vibrations, from starts that learned potentials proposed, and r²SCAN+rVV10, optB88-vdW and RPBE are single points on those structures. optB88-vdW is close kin to rev-vdW-DF2, so their agreement shows little, and RPBE has no dispersion, so it binds large fragments too weakly. A star marks what is adsorbed. Each fragment is alone in its cell on a clean face, where a film that grows is crowded and rough. Energies are electronic, with no zero-point energy unless they say so. The slab is Al64Cu24, with its lowest 48 atoms held, in a cell of 1.46 nm² by 25 Å, with a dipole correction. Its k-mesh is 3×3 for structures and 3×3 for energies, which are extrapolated from a Gaussian smearing of 0.2 eV. Each energy had a search for lower electronic states. rev-vdW-DF2's also tested for a magnet, and the other methods have spin only where it found one. Wavenumbers are with the slab held still, so by the reduced mass the stretch of a bond to one of its atoms is too low, by up to about half where that atom is much the lighter. Reactants and products are each at their lowest found, and apart, from runs that aren't among those timed here. Atoms count as bonded within 1.22 times the sum of their covalent radii plus 0.1 Å, and hollows of different stacking aren't told apart.", "search": "The learned potential PET-MAD began 18 scans and 40 guesses with the bonds half made, and refined the lowest, which it also tried at 24 other places. Another learned potential climbed from 32 copies of the lowest tops. DFT tried 4 of the lowest paths, and a lower one may exist. Moves between sites and conformers are taken to be faster than the step. One calculator jumped between all these structures, which is the likely cause of any warning on its trajectory's energy.", "known_errors": ["Against 15 barriers of small molecules on Ru, Rh, Ir and NiAl, derived from measurements (three are those of functionals that match molecular beams, one of them RPBE), the mean absolute error was 0.41 eV (46% of the mean size) in rev-vdW-DF2, 0.50 (55%) in r²SCAN+rVV10, 0.35 (39%) in optB88-vdW and 0.16 (18%) in RPBE. On average rev-vdW-DF2 put the 7 from the gas 0.56 eV (77%) too low, the 5 splittings on the surface 0.29 eV (31%) too low and the 3 recombinations 0.28 eV (22%) too high. In rev-vdW-DF2, 29 differences between them of over 0.2 eV (0.87 on average) were 58% off, and 86% had the right sign. So rev-vdW-DF2 missed our pass mark (0.2 eV and 25%, with differences under 50% off and 85% right in sign). RPBE met it. Trends between faces are barely tested. No measured case had a halogen, a precursor or a large ligand, or was on Mo or a silicide.", "In all 26 whole reactions that were checked against tabulated enthalpies (of metal halides, carbonyls and RuO₄), all four methods put the way from the gaseous precursor to the film too far uphill, by a mean 1.6 to 1.9 eV a molecule (47% to 57% of the mean size). Their spread doesn't show this error, and how it's shared among the steps is unknown.", "A random 162 steps were searched again on PET-MAD alone, about three times as hard and from another seed. In rev-vdW-DF2 its top was over 0.1 eV lower (about 14% of a typical barrier) in 24, and that much higher in 11. Only 10 of the lower ones were converged saddles that lead to the products, and those were at most 0.5 eV lower.", "As a test of the program alone, VASP made r²SCAN+rVV10 single points on the same structures for 1099 steps of smaller fragments without spin. Its barriers differed from our DFT code's by a mean 0.004 eV (0.6% of their mean size), and by at most 0.03."], "outcome": "The top is a saddle that was converged on DFT's forces, with a negative curvature along its mode. DFT relaxations from its two sides gave the structures before and after it. Those could stop at 0.05 eV/Å, so either may be a shelf and no true minimum.", "top_above_the_reactants_eV": {"rev-vdW-DF2": 0.89, "r²SCAN+rVV10": 0.96, "optB88-vdW": 1.0, "RPBE": 0.91, "range": "0.11 eV, 12% of their mean size (0.11 eV without RPBE)"}, "reaction_energy_eV": {"rev-vdW-DF2": 0.75, "r²SCAN+rVV10": 0.93, "optB88-vdW": 0.75, "RPBE": 0.84, "range": "0.18 eV, 22% of their mean size (0.18 eV without RPBE)", "signs": "agree"}, "rates": {"about": "By transition-state theory, at kT/h over the highest in free energy of the top and the two sides, with no tunnelling, diffusion or count of equivalent paths. Where two fragments meet, a constant is per site, and is to be multiplied by both coverages. The adsorbate's atoms vibrate harmonically on a rigid slab, with imaginary modes and those under 50 cm⁻¹ raised to that, which understates the entropy of what is loosely bound.", "°C": [200, 300, 400], "forward": {"rev-vdW-DF2_zero_point_change_to_the_top_eV": -0.04, "rev-vdW-DF2_prefactor_over_the_top_at_300_°C_per_s": "7.2e+12", "log10_rate_constant_per_s": {"rev-vdW-DF2": [3.7, 5.3, 6.5], "r²SCAN+rVV10": [3.0, 4.7, 6.0], "optB88-vdW": [2.5, 4.4, 5.7], "RPBE": [3.5, 5.2, 6.3], "range": [1.2, 0.9, 0.8], "range_without_RPBE": [1.2, 0.9, 0.8]}}, "backward": {"rev-vdW-DF2_zero_point_change_to_the_top_eV": -0.01, "rev-vdW-DF2_prefactor_over_the_top_at_300_°C_per_s": "2.5e+12", "log10_rate_constant_per_s": {"rev-vdW-DF2": [10.9, 11.2, 11.4], "r²SCAN+rVV10": [12.2, 12.2, 12.3], "optB88-vdW": [9.7, 10.2, 10.5], "RPBE": [11.8, 11.9, 12.0], "range": [2.5, 2.0, 1.8], "range_without_RPBE": [2.5, 2.0, 1.8]}}}, "in_rev-vdW-DF2": {"apart": {"Al(acac)Cl*": "Al to 3 Al; O to 1 Al (×2); C to 1 Al", "Al(acac)*": "Al to 3 Al; C to 1 Al; O to 1 Al (×2)", "Cl*": "Cl to 1 Al"}, "along_the_path": {"before": {"eV_against_the_top_on_the_structures_mesh": -0.57, "parting_Al1–Cl16_Å": 2.14, "bonded": "Al to 2 Al; C to 1 Al (×2); O to 1 Al"}, "top": {"eV_against_the_top_on_the_structures_mesh": 0.0, "parting_Al1–Cl16_Å": 2.98, "bonded": "Al to 2 Al; C to 1 Al (×2); O to 1 Al; Cl to 1 Al"}, "after": {"eV_against_the_top_on_the_structures_mesh": -0.11, "parting_Al1–Cl16_Å": 4.28, "bonded": "Al to 2 Al and 1 Cu; C to 1 Al (×2); O to 1 Al; Cl to 1 Al"}}, "at_the_top": {"bonds_to_the_slab_Å": {"Al1–Al(s)": [2.55, 2.78], "C6–Al(s)": [2.14], "O7–Al(s)": [1.88], "C8–Al(s)": [2.2], "Cl16–Al(s)": [2.29]}, "own_bonds_Å": {"C2–C6": 1.53, "Al1–O7": 1.84, "C6–O7": 1.49, "C6–C8": 1.52, "C8–C10": 1.41, "C10–C11": 1.5, "Al1–O15": 1.81, "C10–O15": 1.31}, "bader_charge_e": -2.27, "bader_charges_e": {"Al1": 1.1, "C2": 0.03, "C6": -0.13, "O7": -1.45, "C8": -0.42, "C10": 0.66, "C11": 0.02, "O15": -1.33, "Cl16": -0.85}, "work_function_eV": {"clean": 4.06, "with_it": 3.82}, "largest_move_of_a_slab_atom_Å": 0.63, "wavenumbers_cm-1": "61i 65 68 84 115 131 135 143 173 179 220 236 243 264 333 337 412 451 508 532 560 623 713 751 817 889 932 982 991 1006 1060 1105 1178 1341 1344 1365 1398 1412 1418 1427 1459 2901 2937 2974 2993 2996 2998 3041", "structure_Å": "Al1 0.00 0.00 2.13; C2 3.76 0.30 2.93; H3 4.01 1.34 2.66; H4 3.19 0.31 3.87; H5 4.71 -0.24 3.10; C6 2.96 -0.37 1.81; O7 1.72 0.43 1.63; C8 2.58 -1.79 2.19; H9 3.46 -2.45 2.30; C10 1.51 -2.14 3.03; C11 1.44 -3.47 3.71; H12 1.48 -3.31 4.80; H13 0.49 -3.96 3.48; H14 2.27 -4.12 3.41; O15 0.46 -1.37 3.23; Cl16 -0.68 2.86 2.59; Al(s) 1.29 1.07 -0.08; Al(s) -1.73 -0.10 0.26; Al(s) 4.08 -0.25 -0.01; Al(s) 1.97 -2.54 0.21; Al(s) -0.70 2.82 0.30"}}, "doubts": ["Some of these results are doubtful; see the notes after them."], "notes_on_the_results": {"doubts": ["Al(acac)Cl* moves an atom of the slab by 0.79 Å, so it doesn't simply lie on the face as that was cut.", "Al(acac)* moves an atom of the slab by 0.81 Å, so it doesn't simply lie on the face as that was cut."]}, "run_times": ["a search for a fragment's poses with the learned potential PET-MAD (104 atoms): 632 s on 16 vCPUs (AMD EPYC).", "a search for a step's saddles with the learned potential PET-MAD (104 atoms): 1,618 s on 16 vCPUs (AMD EPYC).", "rev-vdW-DF2 search for a saddle and its ends in our DFT code, with the learned potential PET-MAD choosing the steps, 2 runs (104 atoms): 693 to 1,859 s each on 16 vCPUs (AMD EPYC).", "rev-vdW-DF2 relaxation of a slab in our DFT code (88 atoms): 45 s on 16 vCPUs (AMD EPYC).", "rev-vdW-DF2 single point on a slab in our DFT code, with a search for lower electronic states, 3 runs (88 to 104 atoms): 29 to 428 s each on 16 vCPUs (AMD EPYC).", "r²SCAN+rVV10 single point on a slab in our DFT code, with a search for lower electronic states, 2 runs (88 to 104 atoms): 112 to 234 s each on 16 vCPUs (AMD EPYC).", "optB88-vdW single point on a slab in our DFT code, with a search for lower electronic states, 2 runs (88 to 104 atoms): 32 to 64 s each on 16 vCPUs (AMD EPYC).", "RPBE single point on a slab in our DFT code, with a search for lower electronic states, 2 runs (88 to 104 atoms): 34 to 52 s each on 16 vCPUs (AMD EPYC).", "searches for saddles and their ends with a learned potential, and not DFT (104 atoms): 32 s on one shared H100.", "rev-vdW-DF2 force constants of an adsorbate by finite differences in our DFT code, 3 runs (104 atoms): 932 to 1,178 s each on 16 vCPUs (AMD EPYC)."]}